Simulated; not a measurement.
{"formula": "SrSc2S4", "space_group": "Pnma", "property": "Raman spectrum", "method": {"name": "harmonic modes at Γ, from force constants, Born charges and Raman tensors by perturbation theory in r²SCAN, with Placzek's formula for a powder's areas at 532 nm and 300 K, off resonance", "program": "The DFT code, with our own scripts for the modes, their symmetries and their areas", "known_error": "In our tests on 40 insulators, half of 110 measured Raman lines were met within 1.4%, and nine in ten within 7%; the line of largest area was the one that is measured strongest in 8 of 10 crystals (whose spectra we took from memory), and no efficiency was set against a measured one."}, "notes": ["Strongest means of largest area. Widths aren't calculated, and a narrow line may stand taller.", "Only a few kinds of bond are examined in naming a mode's motion, so it may also stretch others.", "The remaining notes are on the crystal's structure and ground state.", "The gap in r²SCAN is typically 20 to 30% too narrow, by our tests."], "caution": "Some of these results are doubtful; see the notes after them.", "structure": {"cell": {"a": 11.692, "b": 3.793, "c": 13.707}, "sites": [["Sr", "4c", 0.2392, 0.25, 0.1661], ["Sc", "4c", 0.0598, 0.25, 0.3903], ["Sc", "4c", 0.0811, 0.25, 0.9014], ["S", "4c", 0.0863, 0.25, 0.5747], ["S", "4c", 0.2964, 0.25, 0.8398], ["S", "4c", 0.3777, 0.25, 0.5269], ["S", "4c", 0.4721, 0.25, 0.2844]], "relaxed_in": "r²SCAN", "starting_structure": "a measured one from the Crystallography Open Database"}, "values": {"lines_allowed_by_symmetry": 42, "strongest_line_cm-1": 329, "strongest_line_percent_of_area": 12, "strongest_line_efficiency_1e-9_per_cm_per_sr": 190, "total_efficiency_1e-9_per_cm_per_sr": 1500, "lines": [{"frequency_cm-1": 70, "symmetry": "Ag", "area_percent_of_strongest": 5, "kinetic_energy_and_motion": "Sr 43%, S 32%, Sc 26%"}, {"frequency_cm-1": 81, "symmetry": "B1g", "area_percent_of_strongest": 8, "kinetic_energy_and_motion": "Sr 66%, S 19%, Sc 15%"}, {"frequency_cm-1": 90, "symmetry": "B3g", "area_percent_of_strongest": 1, "kinetic_energy_and_motion": "Sr 87%"}, {"frequency_cm-1": 93, "symmetry": "Ag", "area_percent_of_strongest": 5, "kinetic_energy_and_motion": "Sr 81%"}, {"frequency_cm-1": 97, "symmetry": "B2g", "area_percent_of_strongest": 15, "kinetic_energy_and_motion": "Sr 70%, Sc 16%"}, {"frequency_cm-1": 111, "symmetry": "B1g", "area_percent_of_strongest": 4, "kinetic_energy_and_motion": "Sc 50%, S 28%, Sr 22%"}, {"frequency_cm-1": 111, "symmetry": "B2g", "area_percent_of_strongest": "<1", "kinetic_energy_and_motion": "Sr 77%"}, {"frequency_cm-1": 114, "symmetry": "B3g", "area_percent_of_strongest": 8, "kinetic_energy_and_motion": "Sc 71%, S 28%"}, {"frequency_cm-1": 115, "symmetry": "Ag", "area_percent_of_strongest": 4, "kinetic_energy_and_motion": "Sr 41%, Sc 31%, S 27%"}, {"frequency_cm-1": 123, "symmetry": "B3g", "area_percent_of_strongest": 23, "kinetic_energy_and_motion": "Sc 62%, S 30%"}, {"frequency_cm-1": 126, "symmetry": "B2g", "area_percent_of_strongest": "<1", "kinetic_energy_and_motion": "S 67%, Sc 30%"}, {"frequency_cm-1": 130, "symmetry": "B1g", "area_percent_of_strongest": "<1", "kinetic_energy_and_motion": "Sc 73%, S 19%"}, {"frequency_cm-1": 155, "symmetry": "B2g", "area_percent_of_strongest": 2, "kinetic_energy_and_motion": "S 41%, Sc 36%, Sr 23%"}, {"frequency_cm-1": 169, "symmetry": "Ag", "area_percent_of_strongest": 20, "kinetic_energy_and_motion": "S 62%, Sc 35%"}, {"frequency_cm-1": 178, "symmetry": "B2g", "area_percent_of_strongest": 11, "kinetic_energy_and_motion": "S 64%, Sc 35%"}, {"frequency_cm-1": 180, "symmetry": "Ag", "area_percent_of_strongest": 77, "kinetic_energy_and_motion": "S 81%, Sr 15%"}, {"frequency_cm-1": 188, "symmetry": "B2g", "area_percent_of_strongest": 2, "kinetic_energy_and_motion": "S 57%, Sc 27%, Sr 17%"}, {"frequency_cm-1": 191, "symmetry": "Ag", "area_percent_of_strongest": 13, "kinetic_energy_and_motion": "S 53%, Sc 41%"}, {"frequency_cm-1": 208, "symmetry": "Ag", "area_percent_of_strongest": 18, "kinetic_energy_and_motion": "Sc 53%, S 43%"}, {"frequency_cm-1": 213, "symmetry": "B1g", "area_percent_of_strongest": 60, "kinetic_energy_and_motion": "S 82%, Sc 17%; stretches Sc–S"}, {"frequency_cm-1": 214, "symmetry": "B3g", "area_percent_of_strongest": "<1", "kinetic_energy_and_motion": "S 80%, Sc 18%; stretches Sc–S"}, {"frequency_cm-1": 224, "symmetry": "B2g", "area_percent_of_strongest": 4, "kinetic_energy_and_motion": "S 57%, Sc 42%"}, {"frequency_cm-1": 228, "symmetry": "B3g", "area_percent_of_strongest": 74, "kinetic_energy_and_motion": "S 90%; stretches Sc–S"}, {"frequency_cm-1": 232, "symmetry": "Ag", "area_percent_of_strongest": 44, "kinetic_energy_and_motion": "S 82%, Sc 15%"}, {"frequency_cm-1": 232, "symmetry": "B1g", "area_percent_of_strongest": "<1", "kinetic_energy_and_motion": "S 82%, Sc 15%; stretches Sc–S"}, {"frequency_cm-1": 236, "symmetry": "B1g", "area_percent_of_strongest": 1, "kinetic_energy_and_motion": "S 97%; stretches Sc–S"}, {"frequency_cm-1": 239, "symmetry": "B3g", "area_percent_of_strongest": 2, "kinetic_energy_and_motion": "S 92%; stretches Sc–S"}, {"frequency_cm-1": 240, "symmetry": "B2g", "area_percent_of_strongest": "<1", "kinetic_energy_and_motion": "S 88%"}, {"frequency_cm-1": 245, "symmetry": "B3g", "area_percent_of_strongest": 5, "kinetic_energy_and_motion": "S 70%, Sc 30%; stretches Sc–S"}, {"frequency_cm-1": 246, "symmetry": "B1g", "area_percent_of_strongest": 10, "kinetic_energy_and_motion": "S 73%, Sc 26%; stretches Sc–S"}, {"frequency_cm-1": 248, "symmetry": "Ag", "area_percent_of_strongest": 28, "kinetic_energy_and_motion": "S 73%, Sc 26%; stretches Sc–S"}, {"frequency_cm-1": 248, "symmetry": "B2g", "area_percent_of_strongest": 4, "kinetic_energy_and_motion": "S 65%, Sc 35%; stretches Sc–S"}, {"frequency_cm-1": 262, "symmetry": "Ag", "area_percent_of_strongest": 36, "kinetic_energy_and_motion": "S 60%, Sc 40%; stretches Sc–S"}, {"frequency_cm-1": 266, "symmetry": "B2g", "area_percent_of_strongest": 7, "kinetic_energy_and_motion": "S 70%, Sc 29%"}, {"frequency_cm-1": 293, "symmetry": "Ag", "area_percent_of_strongest": 73, "kinetic_energy_and_motion": "S 68%, Sc 30%; stretches Sc–S"}, {"frequency_cm-1": 297, "symmetry": "Ag", "area_percent_of_strongest": 99, "kinetic_energy_and_motion": "S 83%, Sc 16%"}, {"frequency_cm-1": 301, "symmetry": "B2g", "area_percent_of_strongest": 24, "kinetic_energy_and_motion": "S 51%, Sc 49%; stretches Sc–S"}, {"frequency_cm-1": 321, "symmetry": "B2g", "area_percent_of_strongest": 2, "kinetic_energy_and_motion": "S 84%; stretches Sc–S"}, {"frequency_cm-1": 329, "symmetry": "Ag", "area_percent_of_strongest": 100, "kinetic_energy_and_motion": "Sc 50%, S 49%; stretches Sc–S"}, {"frequency_cm-1": 342, "symmetry": "B2g", "area_percent_of_strongest": "<1", "kinetic_energy_and_motion": "S 67%, Sc 32%; stretches Sc–S"}, {"frequency_cm-1": 358, "symmetry": "Ag", "area_percent_of_strongest": 22, "kinetic_energy_and_motion": "S 74%, Sc 25%; stretches Sc–S"}, {"frequency_cm-1": 372, "symmetry": "B2g", "area_percent_of_strongest": 3, "kinetic_energy_and_motion": "S 64%, Sc 34%; stretches Sc–S"}], "optical_modes_by_where_symmetry_allows_them": {"Raman": "14Ag + 7B1g + 14B2g + 7B3g", "infrared": "13B1u + 6B2u + 13B3u", "neither Raman nor infrared": "7Au"}, "mean_electronic_permittivity": 6.46}, "ground_state": {"method": "r²SCAN", "program": "dft", "energy_above_hull_meV_per_atom": 0, "magnetic_order": "none"}, "notes_on_the_results": {"notes": ["The line at 297 cm⁻¹ is 99% as strong as the strongest, so a small error could make them change places.", "In the vibration at 329 cm⁻¹, with the largest move of an atom taken as 0.1 Å, the first-order changes of length include −0.05 to +0.12 Å for Sc–S (2.55 to 2.65 Å long, and changing most at 2.55) and −0.07 to +0.01 Å for Sr–S (3.02 to 3.19 Å long, and changing most at 3.05).", "For the three strongest lines, the sites with at least 15% of the kinetic energy are: S1 (29%), Sc1 (28%), Sc2 (23%) and S3 (19%) in the Ag line at 329 cm⁻¹; S1 (52%) and S2 (23%) in the Ag line at 297 cm⁻¹; S2 (72%) and Sr (15%) in the Ag line at 180 cm⁻¹. An element's sites are numbered in the structure's order.", "With a least direct gap of only 1.72 eV in r²SCAN, the Raman strengths are rough, and in our test a gap of 1.2 eV gave ZnO the wrong strongest line. They grow fast as a gap narrows, so any error in the gap shows in them, and a laser of 2.33 eV that is near the real gap, or above it, gives other strengths, by resonance.", "A separate calculation of its harmonic spectrum, by frozen waves, found no imaginary mode at its own wavevectors."]}, "run_times": {"this_property": ["r²SCAN DFPT Γ-point phonons, permittivity and Born charges with their ground state (28 atoms, 24 k-points, further k-points of its own for the field's response): 2.6 min on 16 vCPUs (AMD EPYC).", "r²SCAN DFPT Raman tensors and χ⁽²⁾ with their ground state (28 atoms, 24 k-points, 81-point k-mesh for the density and further k-points of its own for the field's response): 5.0 min on 16 vCPUs (AMD EPYC).", "Together these used 2.0 vCPU-hours."]}}